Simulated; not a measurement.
{"formula": "Ca2MnGe2", "space_group": "C2/m", "property": "orbital make-up of the electronic states", "method": {"name": "r²SCAN, with Löwdin's projections of the states", "program": "our DFT code", "known_error": "In our tests on 61 crystals, our DFT code and VASP agreed within 0.05 eV on a centre and 1 point on a share nine times in ten, but another choice of orbitals often changes a share by 10 to 60% of itself, and typically moves a centre by 0.1 eV, or by 0.3 for an early metal's d and 0.7 for a metal's p."}, "notes": ["Our DFT code projects the states on free atoms' orbitals, made orthogonal by Löwdin's method, and our own script averages over energy, so counts and shares are approximate.", "A shell's centre is the mean energy of the middle 80% of its filled states, over all its element's atoms, and its marks are the means around their 10% and 90% points. Its count includes its share of the bonds, so a formally empty shell has one too.", "Energies are from the Fermi level, and states are counted down to −12 eV, or −17 for Ge 4s and Ge 4p. A shell may have gaps between its marks, so its centre is a mean and needn't be a level. Weight in a distant band can pull a mark far out, and the centre too.", "Densities of states are of both spins, and are converged to about 5%, except beside narrow peaks and in dips. Those at the Fermi level are averaged over about 0.1 eV, so beside a steep edge they take in its tail.", "The rest of the states lies in shells that aren't named, such as most elements' outer s, or in no orbital, as between the atoms. Most metals' empty p shells aren't projected on, so their neighbours' counts and shares take in part of that weight.", "The empty d shell of Ca is projected on for the shares, and not for the counts.", "The d shell of Ca is wide enough to take in part of the neighbours' states, so its weight at the Fermi level can be too high.", "The remaining notes are on the crystal's structure and ground state.", "r²SCAN can give a metal moments that are too large, or that the real one lacks, and can choose the wrong order."], "caution": "The crystal's structure or ground state is in some doubt; see the notes after the results.", "values": {"filled_shells": {"Mn 3d": {"electrons_per_atom": 5.5, "centre_eV": -3.55, "lower_mark_eV": -4.4, "upper_mark_eV": -1.6}, "Ge 4s": {"electrons_per_atom": 1.6, "centre_eV": -8.7, "lower_mark_eV": -10.1, "upper_mark_eV": -5.2}, "Ge 4p": {"electrons_per_atom": 3.8, "centre_eV": -2.49, "lower_mark_eV": -5.0, "upper_mark_eV": -1.0}}, "states_at_the_fermi_level_per_eV_per_atom": 0.24, "mean_states_per_eV_per_atom_in_ranges_from_the_fermi_level": {"−1.5 to 0 eV": 0.4, "−0.3 to 0 eV": 0.1, "0 to 0.3 eV": 0.63, "0 to 1.5 eV": 0.7}, "shares_at_the_fermi_level_percent": {"Ca 3d": 32, "Mn 3d": 30, "Ge 4p": 23, "Ge 4s": 3, "the rest": 13}, "states_at_the_fermi_level_per_eV_per_atom_of_its_element": {"Ca 3d": 0.19, "Mn 3d": 0.36, "Ge 4s": 0.019, "Ge 4p": 0.14}}, "structure": {"cell": {"a": 11.105, "b": 4.424, "c": 10.515, "beta": 119.56}, "sites": [["Ca", "4i", 0.0073, 0, 0.1784], ["Ca", "4i", 0.1815, 0, 0.6041], ["Mn", "4i", 0.2794, 0, 0.1264], ["Ge", "4i", 0.3628, 0, 0.9364], ["Ge", "4i", 0.4877, 0, 0.6184]], "relaxed_in": "r²SCAN", "starting_structure": "a calculated one from the Alexandria database"}, "ground_state": {"method": "r²SCAN", "program": "our DFT code", "energy_above_hull_meV_per_atom": 50, "magnetic_order": "antiferromagnetic"}, "notes_on_the_results": {"notes": ["Within 1.5 eV of the Fermi level the density of states, per eV and atom and averaged over about 0.1 eV, is highest (1.06) at +1.10 eV. Within 1.5 eV of the Fermi level it is lowest (0.080) at −0.20 eV.", "The remaining notes are on the crystal's structure and ground state.", "Against the structure on which the magnetic orders were first compared, the lowest one's relaxation strains the crystal by up to 1.3% and shifts atoms by up to 0.09 Å."]}, "run_times": {"this_property": ["Our DFT code, r²SCAN single point with density of states, 2 runs (20 atoms, 243 k-points, 1,024-point k-mesh for the density of states, spin-polarised): 5.6 to 6.3 min each on 16 vCPUs (AMD EPYC).", "Of these, the runs added for the analysis of the shells (methods run: r²SCAN) used 1.7 vCPU-hours.", "Of these, the runs added for the analysis of the Fermi level (methods run: r²SCAN) used 89 vCPU-minutes.", "A calculation may also rest on runs that weren't added for it."]}}